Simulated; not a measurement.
{"material": "amorphous SiO₂/largely crystalline HfO₂ with an oxide layer of 50% P and 50% Yb, at 3.6×10¹⁴ cations/cm²", "family": "thinner and thicker dipole layers between amorphous silica and largely crystalline hafnia", "design": {"dopant": "P", "codopant": "Yb", "share": 50, "cations": 4}, "added_cations_1e14_per_cm2": {"P": 1.81, "Yb": 1.81}, "method": "Learned potentials made this structure. NEP89 quenched the two films, and PET-MAD relaxed them, and then, with every mass set to 25 u, melted the middle of the stack at 5000 K, held it at 3200 K for 4.5 ps, cooled it to 1400 K in 9 ps and then to 100 K, and relaxed it. r²SCAN in VASP at 420 eV (PAW, Γ point, dipole correction) then relaxed it for up to 12 steps, towards 0.12 eV/Å. Atoms tagged 0 stayed where the potentials put them, and those tagged 2 moved as one body. A threshold shift is the vacuum step of a blank, which is the same stack with a layer of HfO₂, less this stack's. The learned potential is poor for open 4f shells, so it melted Lu in place of Yb, and only the DFT relaxation tells the two apart. There Yb is trivalent, with its 4f electrons held in the core, so their levels are left out of the gap. In trials with P alone, at eight cations a cell, no chain of bonds joined the silica to the hafnia in 3 of 16 cells. The shift of such a cell is that of two separate faces with the oxide between them, and not of a bonded gate stack. Our DFT code has no PAW file of Eu, Gd or Yb with 4f in the core, so VASP calculated these cells. The undoped ones are our DFT code's. The blank's layer has as many cations as this one. What HSE06 adds to the blank is taken from a blank with eight. No cell was tested for whether bonds still join the silica to the hafnia.", "check_against_measurements": "At this dose the method failed its check. With La, Al and Y, mean shifts from the blank were 0.165 V off, where predicting no shift gives 0.166, though the three came out in the measured order. From the stack with no layer, which wasn't the check's zero, they were 0.05 V off. The measured values were interpolated or scaled from other doses, and the other elements and quantities are unchecked at this one. No measured shift was compared for P. No measured shift was compared for Yb.", "limits": "There is no silicon channel, gate metal or fixed charge, and the layer was put at the interface by hand. The potentials have no explicit long-range electrostatics. PET-MAD's energies favour large dipoles more than r²SCAN's do, so it probably exaggerates differences between layers. The slab's free faces can set its gap. The melt's height is fixed by an assumed volume for each oxide, which the added thickness mostly repeats.", "note": "This is one small glass. Its step scatters from glass to glass by 0.6 to 1.2 V, depending on the layer, so only the mean of many is a prediction. A state's shares are of its weight inside VASP's PAW spheres, and another division would give other shares.", "zero_of_the_shifts": "The blank only adds HfO₂ to HfO₂, which should shift nothing, yet its vacuum step lies 0.21 ± 0.05 V from that of the stack with no layer, for an unknown cause. So the zero of these shifts is unsure by about that much, and those from the blank were mostly more negative than the measured ones. This layer's mean shift is negative from the blank and positive from the stack with no layer, so the calculation doesn't show which way it moves a threshold.", "threshold_shift_of_all_cells_V": {"mean": -0.205, "standard_error": 0.078, "cells": 126, "mean_from_the_stack_with_no_layer": 0.014}, "r2SCAN": {"vacuum_step_hafnia_less_silica_eV": -1.223, "slab_gap_eV": 3.453, "highest_filled_state_shares": {"Si": 0.0, "O": 0.91, "Hf": 0.08, "Yb": 0.01, "P": 0.0}, "lowest_empty_state_shares": {"Si": 0.48, "O": 0.51, "Hf": 0.0, "Yb": 0.01, "P": 0.0}, "threshold_shift_V": -0.713, "largest_force_left_eV_per_angstrom": 0.151, "dopants": {"P": {"effective_coordination_number": 3.9, "oxygen_bond_angstrom": 1.536, "share_of_its_oxygens_on_Si": 0.25, "share_of_its_oxygens_on_Hf": 0.5}, "Yb": {"effective_coordination_number": 4.63, "oxygen_bond_angstrom": 2.176, "share_of_its_oxygens_on_Si": 0.7, "share_of_its_oxygens_on_Hf": 0.3}}, "Si_O_Si_bridges": 42, "oxygens_on_one_Si": 12, "O_O_bonds": 0}, "structure_from_the_learned_potentials": {"cell_angstrom": [10.5, 10.5, 28.0], "elements": "Si O O O O Si Si O O O Si O Si O O Si Si O Si Si O O O O O O O Si O O Si O O O O O O O Si O Si Si O O Si O Si O O O O Si O O O O Si O O O Si O O Si O O Si O O Si Si Si O Hf Hf O O O O O O O O Hf O Hf O O O O O Hf O Hf O Hf O O O O O Hf Hf O O Hf Hf O O O O O Hf Hf O O O O Hf Hf O O O O Hf Hf O O O O Hf Hf O O Hf Hf O Hf Hf O O O Hf O Yb P O O O O O Yb P O O O", "tags": "000001011011011100101010101100101100001101100101011011011110000110100100221222121111112221212121122121112212111222111122122112111222222112212211111111111111", "positions_angstrom": [[2.89, 8.423, 5.717], [7.888, 6.806, 6.066], [8.286, 2.009, 7.044], [9.665, 8.575, 5.569], [4.387, 8.602, 5.142], [7.453, 9.158, 12.72], [6.776, 9.222, 8.599], [4.227, 3.746, 9.583], [0.694, 7.438, 12.508], [8.072, 8.752, 7.735], [1.455, 8.763, 13.203], [9.888, 3.836, 10.07], [1.938, 3.24, 6.784], [7.245, 0.064, 9.372], [7.507, 8.857, 17.266], [9.661, 5.304, 9.616], [1.843, 8.073, 8.258], [3.144, 2.26, 6.305], [8.8, 7.842, 17.878], [1.388, 6.0, 6.259], [5.675, 1.841, 10.475], [4.971, 0.527, 5.552], [8.697, 8.342, 11.957], [1.742, 9.541, 5.36], [2.032, 2.328, 10.429], [8.966, 5.626, 8.254], [10.395, 1.359, 11.089], [9.474, 2.664, 11.224], [0.643, 9.047, 7.717], [0.4, 2.81, 6.48], [0.934, 1.281, 9.82], [2.182, 4.626, 6.021], [6.09, 8.375, 12.344], [8.032, 2.266, 10.73], [7.006, 9.18, 5.307], [5.868, 2.868, 5.996], [1.496, 6.551, 7.791], [10.315, 5.756, 5.962], [2.587, 9.457, 10.567], [6.212, 8.144, 9.705], [8.16, 8.385, 6.141], [7.04, 0.988, 10.687], [7.872, 9.253, 14.231], [10.125, 0.452, 6.089], [8.85, 5.644, 6.63], [1.924, 0.038, 9.552], [0.329, 9.528, 6.179], [2.073, 8.072, 9.837], [4.987, 1.571, 8.056], [7.273, 0.133, 12.013], [9.816, 6.528, 10.542], [9.874, 1.693, 7.061], [1.84, 9.724, 11.959], [4.278, 6.802, 11.357], [2.157, 7.042, 5.282], [4.183, 9.395, 10.714], [5.17, 8.075, 11.029], [2.118, 4.935, 10.728], [2.962, 9.337, 16.884], [5.635, 9.435, 7.472], [4.702, 1.822, 6.463], [6.578, 3.609, 8.358], [3.113, 8.473, 7.334], [9.667, 7.099, 12.093], [0.605, 9.484, 14.299], [1.97, 3.516, 8.369], [2.618, 3.722, 9.848], [10.328, 1.296, 8.546], [8.047, 4.34, 6.166], [5.385, 2.724, 9.146], [7.188, 3.207, 6.888], [5.518, 9.542, 5.859], [3.538, 2.211, 21.03], [0.037, 0.74, 22.424], [1.418, 7.582, 17.702], [7.034, 2.21, 21.035], [5.283, 4.698, 22.8], [5.289, 7.139, 22.851], [10.088, 8.892, 17.196], [5.29, 9.947, 22.797], [3.591, 7.001, 17.647], [5.402, 6.0, 18.947], [5.288, 8.896, 19.048], [3.476, 10.365, 18.607], [7.204, 1.226, 17.065], [0.1, 4.806, 18.752], [0.035, 4.738, 20.843], [0.032, 7.462, 21.038], [0.043, 9.99, 20.839], [9.082, 5.867, 12.99], [1.79, 9.945, 22.794], [3.4, 7.884, 15.579], [3.535, 4.739, 20.845], [3.539, 5.198, 18.706], [0.036, 2.213, 21.037], [7.021, 4.754, 18.716], [1.724, 8.932, 19.2], [3.536, 7.46, 21.041], [8.784, 4.698, 22.799], [7.625, 6.58, 17.936], [7.04, 7.458, 21.032], [1.647, 2.328, 17.328], [5.749, 7.536, 17.653], [1.723, 6.072, 19.017], [1.79, 1.886, 22.847], [3.538, 0.74, 22.422], [5.491, 2.304, 17.31], [8.782, 7.142, 22.858], [5.314, 7.55, 15.754], [0.819, 4.864, 13.465], [8.807, 3.911, 19.214], [3.542, 9.984, 20.84], [7.036, 5.992, 22.427], [8.784, 3.328, 21.326], [5.288, 3.53, 19.01], [1.689, 6.965, 15.88], [10.017, 6.637, 17.974], [9.219, 4.288, 14.927], [7.035, 0.742, 22.426], [8.785, 8.578, 21.323], [7.089, 3.748, 17.003], [1.783, 4.694, 22.799], [8.79, 9.951, 22.791], [1.825, 3.572, 19.068], [8.845, 2.672, 16.347], [1.785, 8.576, 21.323], [10.448, 1.14, 16.999], [8.804, 0.83, 19.147], [0.058, 3.691, 17.119], [5.284, 1.891, 22.853], [5.285, 3.33, 21.325], [5.289, 8.576, 21.324], [1.78, 7.137, 22.853], [7.036, 9.988, 20.842], [0.031, 5.99, 22.429], [7.134, 10.384, 18.688], [1.7, 0.91, 18.876], [1.787, 3.328, 21.323], [3.533, 5.99, 22.43], [8.836, 8.695, 19.289], [8.784, 1.891, 22.852], [7.037, 4.736, 20.844], [10.458, 10.377, 18.741], [5.356, 0.833, 18.804], [9.406, 10.117, 15.314], [3.481, 3.762, 15.384], [4.798, 2.968, 15.435], [2.856, 8.017, 13.619], [2.243, 2.849, 15.357], [3.549, 1.515, 17.339], [3.384, 4.33, 16.888], [2.704, 5.9, 12.519], [9.862, 4.596, 13.609], [8.914, 1.565, 14.85], [9.446, 3.419, 12.628], [3.501, 4.863, 14.33]]}, "structure_after_r2SCAN": {"cell_angstrom": [10.5, 10.5, 28.0], "elements": "Si O O O O Si Si O O O Si O Si O O Si Si O Si Si O O O O O O O Si O O Si O O O O O O O Si O Si Si O O Si O Si O O O O Si O O O O Si O O O Si O O Si O O Si O O Si Si Si O Hf Hf O O O O O O O O Hf O Hf O O O O O Hf O Hf O Hf O O O O O Hf Hf O O Hf Hf O O O O O Hf Hf O O O O Hf Hf O O O O Hf Hf O O O O Hf Hf O O Hf Hf O Hf Hf O O O Hf O Yb P O O O O O Yb P O O O", "tags": "000001011011011100101010101100101100001101100101011011011110000110100100221222121111112221212121122121112212111222111122122112111222222112212211111111111111", "positions_angstrom": [[2.89, 8.423, 5.717], [7.888, 6.806, 6.066], [8.286, 2.009, 7.044], [9.665, 8.575, 5.569], [4.387, 8.602, 5.142], [7.52, 9.215, 12.665], [6.776, 9.222, 8.599], [4.228, 3.75, 9.57], [0.758, 7.547, 12.465], [8.072, 8.752, 7.735], [1.518, 8.874, 13.16], [9.945, 3.867, 10.046], [1.938, 3.24, 6.784], [7.232, 0.086, 9.352], [7.82, 9.113, 17.115], [9.755, 5.338, 9.577], [1.843, 8.073, 8.258], [3.144, 2.26, 6.305], [9.073, 8.066, 17.767], [1.388, 6.0, 6.259], [5.697, 1.87, 10.478], [4.971, 0.527, 5.552], [8.736, 8.394, 11.869], [1.742, 9.541, 5.36], [2.018, 2.373, 10.44], [8.966, 5.626, 8.254], [10.399, 1.376, 11.078], [9.509, 2.709, 11.199], [0.643, 9.047, 7.717], [0.4, 2.81, 6.48], [0.945, 1.304, 9.815], [2.182, 4.626, 6.021], [6.141, 8.44, 12.325], [8.061, 2.324, 10.702], [7.006, 9.18, 5.307], [5.868, 2.868, 5.996], [1.496, 6.551, 7.791], [10.315, 5.756, 5.962], [2.629, 9.523, 10.524], [6.236, 8.146, 9.7], [8.16, 8.385, 6.141], [7.075, 1.037, 10.657], [7.992, 9.348, 14.159], [10.125, 0.452, 6.089], [8.85, 5.644, 6.63], [1.978, 0.1, 9.494], [0.329, 9.528, 6.179], [2.096, 8.123, 9.832], [4.987, 1.571, 8.056], [7.327, 0.187, 11.978], [9.91, 6.573, 10.495], [9.874, 1.693, 7.061], [1.87, 9.833, 11.904], [4.334, 6.84, 11.339], [2.157, 7.042, 5.282], [4.223, 9.432, 10.689], [5.212, 8.122, 11.021], [2.16, 4.998, 10.697], [3.188, 9.546, 16.773], [5.635, 9.435, 7.472], [4.702, 1.822, 6.463], [6.578, 3.609, 8.358], [3.113, 8.473, 7.334], [9.744, 7.182, 12.023], [0.652, 9.585, 14.253], [1.97, 3.516, 8.369], [2.626, 3.75, 9.844], [10.328, 1.296, 8.546], [8.047, 4.34, 6.166], [5.39, 2.731, 9.143], [7.188, 3.207, 6.888], [5.518, 9.542, 5.859], [3.817, 2.489, 20.895], [0.316, 1.019, 22.288], [1.678, 7.822, 17.597], [7.312, 2.488, 20.899], [5.562, 4.976, 22.665], [5.567, 7.417, 22.716], [10.385, 9.102, 17.114], [5.568, 10.226, 22.661], [3.895, 7.208, 17.491], [5.681, 6.243, 18.802], [5.581, 9.144, 18.894], [3.731, 10.603, 18.495], [7.428, 1.433, 16.954], [0.388, 5.034, 18.626], [0.313, 5.017, 20.708], [0.311, 7.74, 20.902], [0.322, 10.268, 20.704], [9.183, 5.949, 12.938], [2.069, 10.223, 22.659], [3.645, 8.112, 15.472], [3.814, 5.017, 20.709], [3.823, 5.435, 18.571], [0.314, 2.491, 20.902], [7.288, 4.999, 18.597], [2.02, 9.177, 19.086], [3.815, 7.738, 20.905], [9.062, 4.976, 22.663], [7.886, 6.824, 17.81], [7.319, 7.736, 20.896], [1.895, 2.539, 17.226], [6.013, 7.776, 17.509], [2.013, 6.296, 18.861], [2.069, 2.164, 22.711], [3.817, 1.018, 22.286], [5.733, 2.534, 17.219], [9.061, 7.421, 22.722], [5.569, 7.865, 15.621], [0.921, 4.939, 13.396], [9.08, 4.185, 19.091], [3.821, 10.263, 20.704], [7.315, 6.27, 22.292], [9.063, 3.606, 21.19], [5.553, 3.782, 18.907], [1.958, 7.149, 15.815], [10.283, 6.862, 17.896], [9.358, 4.416, 14.879], [7.314, 1.021, 22.29], [9.064, 8.856, 21.187], [7.333, 3.947, 16.926], [2.062, 4.973, 22.664], [9.069, 10.229, 22.655], [2.105, 3.81, 18.942], [9.085, 2.837, 16.285], [2.064, 8.854, 21.187], [10.71, 1.352, 16.899], [9.064, 1.07, 18.992], [0.314, 3.888, 17.023], [5.562, 2.169, 22.718], [5.564, 3.608, 21.19], [5.568, 8.854, 21.188], [2.058, 7.415, 22.717], [7.315, 10.266, 20.707], [0.31, 6.269, 22.293], [7.386, 10.622, 18.572], [1.96, 1.145, 18.769], [2.065, 3.606, 21.188], [3.812, 6.268, 22.295], [9.084, 8.943, 19.166], [9.063, 2.169, 22.717], [7.316, 5.014, 20.708], [10.726, 10.62, 18.622], [5.618, 1.083, 18.71], [9.461, 10.24, 15.299], [3.748, 3.929, 15.285], [5.063, 3.141, 15.307], [2.94, 8.157, 13.549], [2.508, 3.028, 15.279], [3.806, 1.723, 17.243], [3.701, 4.515, 16.776], [2.751, 5.989, 12.491], [9.963, 4.687, 13.539], [9.128, 1.72, 14.8], [9.533, 3.509, 12.585], [3.716, 5.016, 14.226]]}, "run_times": ["melt and quench of 2 cells with the learned potential PET-MAD, 64 runs (156 atoms): 1,892 to 5,159 s each on 4 vCPUs (AMD EPYC, Intel Xeon).", "r²SCAN relaxation in VASP, 128 runs (156 atoms): 728 to 9,802 s each on 16 vCPUs (AMD EPYC, Intel Xeon).", "HSE06 single point in VASP, 4 runs (156 atoms): 1,035 to 1,265 s each on 16 vCPUs (AMD EPYC, Intel Xeon)."]}